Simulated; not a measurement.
{"material": "amorphous Si₇₅B₂₅ oxide", "family": "silicate glasses and oxynitrides", "design": {"base": "Si", "second": "B", "second_percent": 25, "third": null, "third_percent": 0, "fourth": null, "fourth_percent": 0, "nitrogen": 0}, "nominal_atomic_percent": {"B": 8.7, "O": 65.22, "Si": 26.09}, "method": "One cell of this glass, which learned potentials quenched from the melt and DFT then relaxed. One cell's values scatter about the glass's. Springs kept the hot anions from pairing. So fast a quench leaves more disorder than a real glass has, and the composition may really crystallise or unmix. VASP then calculated the cells in r²SCAN+rVV10 at one k-point, without spin. A cell counts as relaxed if no force is over 0.15 eV/Å. A learned potential proposes how the ions follow a strain or a field, and directions in which it slides are pinned. That can leave one cell's modulus a fifth too high. The moduli are Voigt's averages, an upper bound. Neighbours are counted within 1.32 times the cation's usual distance to its three nearest anions, and their means are over the cations. The mean bond length averages each kind of bond's median. The formation energy is from the elements' crystals and molecules, whose runs had their own cutoff and k-meshes, with no correction. The electrons' responses are plain r²SCAN's. The spectrum is of independent electrons on a finer mesh, with the empty bands raised by HSE06's shift. Tauc's line is fitted where α is 30,000 to 200,000 per cm, and no gap is given where it ends well below the cells' lowest transitions. The index is at 633 nm, from ε∞ in a finite field, with that spectrum's dispersion.", "check_against_measurements": {"summary": "Against measurements on dense films and bulk glasses of oxides and oxynitrides, this method's mean error, and its root-mean-square error in a change, were: density 1% low and 5% (45 cases); Young's modulus 18% low and 21% (29 cases); index 1% high and 3% (34 cases); dielectric constant κ 3% low and 37% (76 cases); Tauc gap 13% low and 23% (31 cases, and 1 with no value). Over amorphous materials of all sorts, they were 1% high and 2% for 50 bond lengths, and 1% high and 13% for 53 coordination numbers. No formation energy or thermal conductivity was compared.", "properties": {"density": {"bar": "met", "least_change_taken_as_resolved": "12%"}, "Young's modulus": {"bar": "missed, with an error in a change of 21% (23% among films), against a bar of 11% and 64% for predicting no change", "least_change_taken_as_resolved": "26%"}, "refractive index": {"bar": "missed, with an error in a change of 4.1% among films, against a bar of 3.5% and 19% for predicting no change", "least_change_taken_as_resolved": "7%"}, "dielectric constant κ": {"bar": "missed, with an error in a change of 37% (45% among films), against a bar of 15% and 90% for predicting no change", "least_change_taken_as_resolved": "45%"}, "Tauc gap": {"bar": "missed, with an error in a change of 23%, against a bar of 9% and 39% for predicting no change", "least_change_taken_as_resolved": "26%"}, "mean bond length": {"bar": "missed, with an error in a change of 2.7% among films, against a bar of 2% and 22% for predicting no change", "least_change_taken_as_resolved": "4%"}, "mean coordination number": {"bar": "missed, with an error in a change of 13% (15% among films), against a bar of 10% and 69% for predicting no change", "least_change_taken_as_resolved": "17%"}}}, "atoms_in_the_cell": {"B": 8, "O": 64, "Si": 26}, "density_g_per_cm3": 2.231, "youngs_modulus_gpa": 66.378, "mean_coordination": 3.765, "mean_bond_length_angstrom": 1.572, "formation_energy_ev_per_atom": -2.893, "static_dielectric_constant": 3.819, "refractive_index": 1.479, "tauc_gap_ev": 8.306, "bulk_modulus_gpa": 41.215, "shear_modulus_gpa": 26.948, "electronic_dielectric_constant": 2.164, "hse06_gap_between_levels_at_gamma_ev": 7.412, "failures": [], "structure_from_the_learned_potential": {"cubic_cell_side_angstrom": 11.115, "positions_angstrom": {"B": [[1.103, 5.391, 10.741], [5.662, 9.259, 7.792], [2.593, 5.072, 7.478], [2.901, 3.202, 1.974], [5.321, 11.007, 0.858], [7.622, 2.46, 9.377], [3.566, 1.609, 0.241], [3.121, 8.866, 10.392]], "O": [[5.075, 2.474, 8.349], [6.929, 4.565, 4.292], [1.737, 10.79, 5.588], [1.554, 8.553, 4.123], [4.324, 8.526, 10.949], [2.344, 9.713, 11.108], [8.426, 10.055, 9.751], [2.384, 5.88, 10.81], [3.192, 6.274, 7.746], [9.07, 7.612, 10.0], [4.51, 8.585, 7.485], [8.455, 4.929, 6.441], [0.887, 4.027, 10.812], [10.91, 9.427, 10.622], [5.041, 10.598, 2.148], [5.379, 2.633, 3.284], [3.404, 7.816, 2.321], [0.514, 1.099, 3.724], [2.077, 3.443, 3.045], [10.967, 4.424, 2.038], [5.869, 0.472, 4.655], [8.531, 11.008, 5.409], [7.421, 3.708, 1.888], [0.035, 6.225, 10.622], [0.492, 1.957, 1.212], [0.158, 4.272, 4.597], [3.218, 1.096, 4.074], [8.367, 8.376, 5.185], [0.81, 10.569, 1.757], [1.974, 8.402, 6.695], [9.575, 0.522, 1.988], [4.523, 2.415, 5.785], [2.876, 3.917, 8.157], [1.656, 4.964, 6.501], [6.514, 10.71, 0.247], [8.385, 3.063, 8.414], [4.871, 6.235, 0.738], [3.494, 4.267, 1.41], [2.636, 8.388, 9.227], [10.732, 9.346, 5.89], [3.132, 1.952, 1.489], [1.477, 2.316, 5.815], [9.512, 3.063, 0.31], [9.879, 9.625, 3.516], [5.979, 4.323, 6.767], [4.461, 0.609, 0.087], [9.598, 5.357, 8.74], [5.834, 10.058, 8.89], [10.586, 3.547, 7.058], [6.496, 6.683, 5.767], [6.973, 1.825, 6.5], [3.161, 2.261, 10.217], [8.931, 9.133, 1.082], [7.304, 1.151, 9.259], [7.475, 10.286, 2.897], [4.553, 4.445, 10.063], [7.837, 2.09, 4.02], [5.984, 8.239, 1.911], [1.563, 6.089, 3.196], [5.841, 8.889, 4.385], [0.932, 8.042, 1.55], [6.688, 9.118, 6.914], [8.548, 5.404, 0.091], [7.165, 3.173, 10.463]], "Si": [[9.377, 9.627, 5.055], [9.584, 6.107, 10.16], [8.956, 10.17, 2.304], [3.922, 3.245, 9.185], [0.936, 4.608, 3.233], [5.67, 2.737, 6.87], [1.219, 9.257, 5.552], [3.073, 7.898, 7.76], [6.057, 9.526, 2.901], [6.906, 3.255, 3.343], [7.367, 0.993, 5.145], [0.701, 3.728, 6.024], [6.798, 8.252, 5.545], [6.985, 10.786, 9.794], [9.24, 4.211, 7.665], [0.06, 0.778, 2.211], [11.004, 3.371, 0.798], [4.616, 7.737, 1.231], [1.745, 1.081, 4.79], [9.331, 9.064, 10.628], [0.925, 9.407, 0.665], [4.704, 1.609, 4.386], [3.81, 5.196, 0.155], [6.986, 5.149, 5.801], [8.116, 3.878, 0.444], [1.86, 7.638, 2.823]]}}, "structure_relaxed_by_dft": {"cubic_cell_side_angstrom": 11.107, "positions_angstrom": {"B": [[1.106, 5.398, 10.735], [5.66, 9.25, 7.791], [2.589, 5.065, 7.466], [2.908, 3.195, 1.981], [5.313, 10.992, 0.857], [7.608, 2.469, 9.375], [3.554, 1.596, 0.238], [3.13, 8.864, 10.387]], "O": [[5.057, 2.46, 8.341], [6.91, 4.552, 4.304], [1.737, 10.779, 5.581], [1.563, 8.547, 4.118], [4.332, 8.527, 10.952], [2.349, 9.716, 11.096], [8.426, 10.064, 9.737], [2.392, 5.875, 10.823], [3.191, 6.263, 7.74], [9.058, 7.616, 9.985], [4.514, 8.569, 7.481], [8.44, 4.931, 6.447], [0.88, 4.034, 10.786], [10.908, 9.427, 10.611], [5.03, 10.589, 2.151], [5.378, 2.621, 3.269], [3.413, 7.794, 2.321], [0.505, 1.103, 3.722], [2.076, 3.445, 3.047], [10.964, 4.42, 2.02], [5.863, 0.467, 4.652], [8.528, 10.996, 5.41], [7.432, 3.716, 1.896], [0.042, 6.238, 10.619], [0.499, 1.957, 1.204], [0.14, 4.262, 4.587], [3.211, 1.095, 4.061], [8.356, 8.365, 5.168], [0.808, 10.565, 1.754], [1.983, 8.396, 6.693], [9.564, 0.532, 1.982], [4.518, 2.418, 5.768], [2.855, 3.91, 8.155], [1.654, 4.957, 6.484], [6.514, 10.697, 0.254], [8.371, 3.064, 8.408], [4.89, 6.226, 0.73], [3.517, 4.257, 1.422], [2.644, 8.368, 9.227], [10.728, 9.324, 5.886], [3.127, 1.945, 1.487], [1.477, 2.315, 5.805], [9.503, 3.058, 0.294], [9.873, 9.622, 3.511], [5.962, 4.322, 6.78], [4.455, 0.599, 0.08], [9.605, 5.347, 8.743], [5.832, 10.046, 8.891], [10.576, 3.543, 7.054], [6.481, 6.681, 5.774], [6.962, 1.825, 6.498], [3.139, 2.246, 10.206], [8.928, 9.134, 1.076], [7.277, 1.161, 9.264], [7.468, 10.281, 2.899], [4.543, 4.426, 10.054], [7.835, 2.085, 4.018], [5.993, 8.236, 1.914], [1.558, 6.083, 3.192], [5.826, 8.885, 4.388], [0.942, 8.039, 1.545], [6.685, 9.122, 6.905], [8.556, 5.409, 0.1], [7.15, 3.193, 10.457]], "Si": [[9.373, 9.613, 5.052], [9.584, 6.114, 10.153], [8.947, 10.168, 2.301], [3.901, 3.23, 9.175], [0.928, 4.603, 3.228], [5.655, 2.735, 6.866], [1.225, 9.245, 5.549], [3.079, 7.885, 7.757], [6.05, 9.523, 2.906], [6.902, 3.252, 3.342], [7.363, 0.991, 5.145], [0.692, 3.723, 6.014], [6.789, 8.246, 5.541], [6.978, 10.784, 9.789], [9.231, 4.208, 7.664], [0.059, 0.784, 2.206], [10.997, 3.366, 0.78], [4.629, 7.725, 1.233], [1.742, 1.08, 4.782], [9.328, 9.067, 10.612], [0.932, 9.406, 0.664], [4.699, 1.605, 4.373], [3.82, 5.183, 0.164], [6.968, 5.146, 5.81], [8.113, 3.884, 0.446], [1.866, 7.628, 2.821]]}}, "run_times": ["melt and quench on the learned potential PET-MAD-S 1.6, 6 runs (98 to 103 atoms): 2,999 to 7,600 s each on 4 vCPUs (AMD EPYC, Intel Xeon).", "r²SCAN+rVV10 relaxation in VASP, 6 runs (98 to 103 atoms): 210 to 592 s each on 16 vCPUs (AMD EPYC, Intel Xeon).", "r²SCAN response to a field in VASP, 4 runs (98 to 103 atoms): 731 to 890 s each on 16 vCPUs (Intel Xeon).", "r²SCAN response to a field in VASP (again, by damped steps, as the Born charges had missed their sum rule), 3 runs (98 to 103 atoms): 1,344 to 1,636 s each on 16 vCPUs (AMD EPYC, Intel Xeon).", "r²SCAN+rVV10 force constants in VASP, 4 runs (98 to 103 atoms): 392 to 591 s each on 16 vCPUs (AMD EPYC, Intel Xeon).", "r²SCAN+rVV10 elastic constants in VASP, 6 runs (98 to 103 atoms): 562 to 1,104 s each on 16 vCPUs (AMD EPYC, Intel Xeon).", "HSE06 levels in VASP, 4 runs (98 to 103 atoms): 112 to 225 s each on 16 vCPUs (AMD EPYC).", "r²SCAN optical spectrum in VASP, 4 runs (98 to 103 atoms): 361 to 684 s each on 16 vCPUs (AMD EPYC, Intel Xeon)."]}